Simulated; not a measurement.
{"formula": "ZrIr4Ga3", "space_group": "P4/mmm", "property": "plasma frequency and Fermi velocity", "method": {"name": "r²SCAN", "program": "The DFT code and BoltzTraP2 26.3.1", "known_error": "In our tests on 28 metals, its plasma frequencies missed the measured ones by 13% in the median and were mostly too high, most of all in the magnets Fe and FeSn, at 1.7 and 2.6 times the measured."}, "notes": ["BoltzTraP2 interpolated the bands from 405 irreducible k-points. The sums over the Fermi surface are at 300 K, without spin–orbit coupling. The plasma frequency is Drude's, unscreened. All electrons are taken to have one mean free path λ, which isn't calculated. Correlations that make electrons heavier are left out."], "values": {"plasma_frequency_eV": 5.32, "rms_fermi_velocity_1e5_m_per_s": 7.43, "resistivity_times_mean_free_path_1e-16_ohm_m2": 13.5, "lowest_plasma_frequency_eV": 4.2, "highest_plasma_frequency_eV": 7.04, "resistivity_times_mean_free_path_along_best_axis_1e-16_ohm_m2": 7.82, "resistivity_times_mean_free_path_along_worst_axis_1e-16_ohm_m2": 21.3}, "structure": {"cell": {"a": 4.161, "c": 6.848}, "sites": [["Zr", "1a", 0, 0, 0], ["Ir", "4i", 0, 0.5, 0.2685], ["Ga", "1b", 0, 0, 0.5], ["Ga", "1c", 0.5, 0.5, 0], ["Ga", "1d", 0.5, 0.5, 0.5]], "relaxed_in": "r²SCAN", "starting_structure": "a calculated one from the Alexandria database"}, "ground_state": {"method": "r²SCAN", "program": "dft", "energy_above_hull_meV_per_atom": 43, "magnetic_order": "none"}, "notes_on_the_results": {"notes": ["The plasma frequency is 4.20 eV in the ab plane and 7.04 along c, with a root mean square of 5.32. On their own k-mesh, these sums have 0.29 states per eV and atom at the Fermi level.", "The resistivity times λ is 21.3 × 10⁻¹⁶ Ω m² in the ab plane and 7.82 along c, with a harmonic mean of 13.5."]}, "run_times": {"this_property": ["r²SCAN single point with band energies, 2 runs (8 atoms, 384 k-points): 15 s (bands at 75 k-points) and 16 s (bands at 168 k-points) on 4 vCPUs (AMD EPYC).", "r²SCAN single point with band energies, 3 runs (8 atoms, 384 k-points): from 9 s (bands at 405 k-points) to 12 s (bands at 320 k-points) on 16 vCPUs (AMD EPYC), summing to 31 s.", "BoltzTraP2, band interpolation and Boltzmann transport, 3 runs (8 atoms, 4 bands): from 8 s (75 irreducible k-points) to 9 s (168 irreducible k-points) on 4 vCPUs (Intel Xeon), summing to 25 s.", "Together these used 12 vCPU-minutes."]}}